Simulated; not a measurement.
{"formula": "MnFeZnGa", "space_group": "I-4m2", "property": "Bader charges", "method": {"name": "r²SCAN, with Bader's analysis of the density", "program": "our DFT code", "known_error": "In our tests on over 100 crystals, our DFT code's and VASP's mean charges of an element differed by 0.01 e in the median, and by about 0.3 e at most, in perchlorates, where our DFT code's match a calculation with all the electrons."}, "notes": ["A Bader charge is not an oxidation state: in a salt it's usually smaller, and in an alloy it also counts how the atoms share the space.", "Our own script averages the atoms' charges, and gives any maximum of the density on a bond between two like atoms of a non-metal or metalloid to those atoms.", "Electrons between the atoms, as in an electride, count as an atom's unless the density has a maximum there.", "The remaining notes are on the crystal's structure and ground state.", "r²SCAN puts the magnetic metals Cr, Fe and Co too low in energy beside many of their compounds, so one that has been made can seem unstable, most of all where that element is among its competing phases.", "r²SCAN can give a metal moments that are too large, or that the real one lacks, and can choose the wrong order."], "caution": "The crystal's structure or ground state is in some doubt; see the notes after the results.", "values": {"mean_charges_e": {"Mn": 0.38, "Fe": -0.01, "Zn": -0.15, "Ga": -0.21}, "mean_basin_volumes_Å3": {"Mn": 11.9, "Fe": 12.8, "Zn": 13.0, "Ga": 14.5}}, "structure": {"cell": {"a": 3.71, "c": 7.587}, "sites": [["Mn", "2a", 0, 0, 0], ["Fe", "2b", 0, 0, 0.5], ["Zn", "2c", 0, 0.5, 0.25], ["Ga", "2d", 0, 0.5, 0.75]], "relaxed_in": "r²SCAN", "starting_structure": "a calculated one from the Open Quantum Materials Database"}, "ground_state": {"method": "r²SCAN", "program": "our DFT code", "energy_above_hull_meV_per_atom": 18, "magnetic_order": "ferromagnetic", "kind_of_order_is_decided_in_this_method": false}, "notes_on_the_results": {"notes": ["The remaining notes are on the crystal's structure and ground state.", "The crystal's relaxation began in space group F-43m with 4 atoms in the primitive cell, and didn't keep that symmetry.", "The magnetic order is undecided, since an order that lay near or below parallel spins in rougher runs has no final run on this structure."]}, "run_times": {"this_property": ["Our DFT code, r²SCAN single point with Bader charges (8 atoms, 810 k-points, spin-polarised): 2.5 min on 4 vCPUs (Intel Xeon)."]}}